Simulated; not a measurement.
{"conductor": "Ir (fcc)", "boundary": "Σ5 (001) twist boundary", "disorientation_deg": 36.9, "guest": "H", "series": ["The resistance that guests add to the Σ5 (001) twist boundary of Ir (fcc)", "The resistance that H adds to conductors' grain boundaries"], "method": "Landauer transmission at zero bias between two semi-infinite perfect crystals, from plane-wave PAW DFT in our DFT code, in r²SCAN, PBEsol, LAK (the meta-GGA of Lebeda, Aschebrock and Kümmel) and PBEsol+SOC (with spin–orbit coupling), all on one structure. The junction's potential comes from a slab of 141 atoms, with about 15 Å or more of each crystal, k-points that span 38 Å or more, a Gaussian smearing of 0.1 eV and no search for lower electronic states. Each crystal's potential comes from a bulk run of its own. The plane waves fade out smoothly around 570 eV in r²SCAN, 480 eV in PBEsol, 570 eV in LAK and 480 eV in PBEsol+SOC. The conductance per area, G, is averaged over the electrons' energies at 300 K, with the atoms at rest, and is summed over 712 inequivalent k-points in r²SCAN, which the program refined. With G₁ and G₂ the perfect crystals' ballistic conductances, the specific resistance is 1/G − (1/G₁ + 1/G₂)/2, a formula that takes the arriving electrons' directions to be randomised. 1 fΩ m² is 10⁻¹⁵ Ω m². Those sizes and methods are of the cell with 2.71 guests per nm². The clean boundary has the same cutoffs, in its own repeat.", "structure_found_by": "The clean boundary is flat, ordered and at 0 K. 1,067 trials on interatomic potentials, ranked by the learned potential PET-MAD, proposed its forms. r²SCAN relaxed the best in a periodic bicrystal, whose boundaries are about 14 Å apart, and this is the lowest that ended soundly, or the simplest that ties with it. It was then set between two perfect crystals at r²SCAN's lattice, which were held at the offset of that bicrystal's grains, and r²SCAN relaxed the 23 Å between them again, in a slab with about 7 Å or more of each. At 1.35 guests per nm², a learned potential proposed the guest's sites, r²SCAN relaxed 7 of them, and the lowest sound one was taken. Each denser cell starts from that site in a smaller repeat, with no new search, so it needn't be the lowest form at its coverage, and whether it would form wasn't calculated. Every cell was relaxed as a bicrystal with guests at one of its two boundaries, whose grains could part and slide, and then between perfect crystals as the clean one was. The guests are an ordered array, and not a random one. The dilute guest had no moment over 0.1 μB, so no cell has spin.", "tests": "On 15 ordered grain boundaries in 11 conductors, 25 Å of each crystal in the slab changed the resistance by at most 0.5%. Relaxing a region about 10 Å thicker around each of those boundaries changed its resistance by at most 2%. As a second code, SIESTA with TBtrans repeated 200 of our smaller ordered boundaries in PBEsol, on the same structures and by the same formula. Of those, 95 had a guest, and 183 were drawn at random. It gave no result on 2 more. Our DFT code's whole resistance differed from SIESTA's by a median 1.3%, and by at most 20%. In seven null tests, in which the guest was the host's own atom in a shaken supercell, the resistance came within 1.5% of the clean boundary's, and our margin for a real change is twice that. Without the refined run, what the guests add in the main method moved by a median 0.2% of the clean boundary's resistance, and by at most 3%, in 51 cells of 19 cases. A null test at copper's coherent twin was then 3.6% off, so without that run the margin is 7% at a boundary that reflects under a tenth.", "lab_check": "We found no usable measurement of what a known amount of an impurity adds to a boundary's resistance. On elemental metals' clean boundaries this method missed its lab check, as in earlier studies, since real polycrystals resisted up to several times as much.", "the_dilute_site": {"about": "In r²SCAN, PBEsol and RPBE, on r²SCAN's structures, scaled to each method's lattice, at a fixed length and at 0 K. A negative energy favours the boundary over the guest's lowest site in the bulk. In 20 tests, twice the area moved such an energy by about 0.04 eV on average (3 to 6% of the mean size), and by 0.2 eV at most. The lab check above isn't of these energies.", "sort": "an added atom", "distance_from_the_boundary's_plane_A": 0.0, "segregation_energy_eV": {"r²SCAN": -0.73, "PBEsol": -0.63, "RPBE": -0.63}}, "by_coverage": [{"guests_per_nm2": 1.35, "guests'_spacing_along_their_rows_and_between_those_A": [8.6, 8.6], "doubts": ["Some of these results are doubtful; see the notes after them."], "results": {"r²SCAN": {"specific_resistance_fOhm_m2": 0.617, "conductance_per_fOhm_m2": 0.9005, "perfect_crystal's_ballistic_conductance_per_fOhm_m2": 2.03, "percent_of_channels_reflected": 55.6, "percent_that_must_reflect_for_want_of_a_channel_at_the_same_wavevector_of_this_cell": 3.0, "program's_estimate_of_the_k_sum's_error_in_the_conductance_percent": 0.7}, "PBEsol": {"specific_resistance_fOhm_m2": 0.613, "conductance_per_fOhm_m2": 0.9068, "perfect_crystal's_ballistic_conductance_per_fOhm_m2": 2.04, "percent_of_channels_reflected": 55.6, "percent_that_must_reflect_for_want_of_a_channel_at_the_same_wavevector_of_this_cell": 3.0, "program's_estimate_of_the_k_sum's_error_in_the_conductance_percent": 0.8}, "LAK": {"specific_resistance_fOhm_m2": 0.638, "conductance_per_fOhm_m2": 0.877, "perfect_crystal's_ballistic_conductance_per_fOhm_m2": 1.99, "percent_of_channels_reflected": 56.0, "percent_that_must_reflect_for_want_of_a_channel_at_the_same_wavevector_of_this_cell": 3.0, "program's_estimate_of_the_k_sum's_error_in_the_conductance_percent": 0.7}, "PBEsol+SOC": {"specific_resistance_fOhm_m2": 0.624, "conductance_per_fOhm_m2": 0.8739, "perfect_crystal's_ballistic_conductance_per_fOhm_m2": 1.92, "percent_of_channels_reflected": 54.5, "percent_that_must_reflect_for_want_of_a_channel_at_the_same_wavevector_of_this_cell": 4.0, "program's_estimate_of_the_k_sum's_error_in_the_conductance_percent": 0.5}}, "clean_boundary's_specific_resistance_fOhm_m2": {"r²SCAN": 0.604, "PBEsol": 0.601, "LAK": 0.623, "PBEsol+SOC": 0.612}, "added_resistance_fOhm_m2": {"r²SCAN": 0.013, "PBEsol": 0.012, "LAK": 0.015, "PBEsol+SOC": 0.012}, "added_as_percent_of_the_clean": {"r²SCAN": 2, "PBEsol": 2, "LAK": 2, "PBEsol+SOC": 2}, "agreement": "The change is within our margin of 3% in every method.", "in_r²SCAN": {"guest's_neighbours_within_1.25_times_its_shortest_bonds_A": {"Ir": [1.86, 1.86, 1.86, 1.86]}, "widening_over_the_clean_boundary_A": 0.03, "grains'_slide_from_the_start_A": 0.01, "largest_change_in_a_distance_under_3.5_A_from_the_start_A": 0.01, "guest's_Bader_charge_e": -0.11}, "notes_on_the_results": {"doubts": ["In r²SCAN and PBEsol and LAK and PBEsol+SOC this cell or the clean one lacks the second, refined self-consistent run, so their difference is less sure."]}}, {"guests_per_nm2": 2.71, "guests'_spacing_along_their_rows_and_between_those_A": [6.1, 6.1], "doubts": ["Some of these results are doubtful; see the notes after them."], "results": {"r²SCAN": {"specific_resistance_fOhm_m2": 0.628, "conductance_per_fOhm_m2": 0.8912, "perfect_crystal's_ballistic_conductance_per_fOhm_m2": 2.03, "percent_of_channels_reflected": 56.0, "percent_that_must_reflect_for_want_of_a_channel_at_the_same_wavevector_of_this_cell": 6.0, "program's_estimate_of_the_k_sum's_error_in_the_conductance_percent": 0.6}, "PBEsol": {"specific_resistance_fOhm_m2": 0.624, "conductance_per_fOhm_m2": 0.8974, "perfect_crystal's_ballistic_conductance_per_fOhm_m2": 2.04, "percent_of_channels_reflected": 56.0, "percent_that_must_reflect_for_want_of_a_channel_at_the_same_wavevector_of_this_cell": 6.0, "program's_estimate_of_the_k_sum's_error_in_the_conductance_percent": 0.5}, "LAK": {"specific_resistance_fOhm_m2": 0.651, "conductance_per_fOhm_m2": 0.8675, "perfect_crystal's_ballistic_conductance_per_fOhm_m2": 1.99, "percent_of_channels_reflected": 56.5, "percent_that_must_reflect_for_want_of_a_channel_at_the_same_wavevector_of_this_cell": 7.0, "program's_estimate_of_the_k_sum's_error_in_the_conductance_percent": 0.7}, "PBEsol+SOC": {"specific_resistance_fOhm_m2": 0.638, "conductance_per_fOhm_m2": 0.8633, "perfect_crystal's_ballistic_conductance_per_fOhm_m2": 1.92, "percent_of_channels_reflected": 55.1, "percent_that_must_reflect_for_want_of_a_channel_at_the_same_wavevector_of_this_cell": 6.0, "program's_estimate_of_the_k_sum's_error_in_the_conductance_percent": 0.6}}, "clean_boundary's_specific_resistance_fOhm_m2": {"r²SCAN": 0.604, "PBEsol": 0.601, "LAK": 0.623, "PBEsol+SOC": 0.612}, "added_resistance_fOhm_m2": {"r²SCAN": 0.025, "PBEsol": 0.023, "LAK": 0.027, "PBEsol+SOC": 0.026}, "added_as_percent_of_the_clean": {"r²SCAN": 4, "PBEsol": 4, "LAK": 4, "PBEsol+SOC": 4}, "agreement": "All 4 methods with a value have it raise the resistance, by 4%.", "in_r²SCAN": {"guest's_neighbours_within_1.25_times_its_shortest_bonds_A": {"Ir": [1.86, 1.86, 1.86, 1.86]}, "widening_over_the_clean_boundary_A": 0.05, "grains'_slide_from_the_start_A": 0.0, "largest_change_in_a_distance_under_3.5_A_from_the_start_A": 0.05, "guest's_Bader_charge_e": -0.11}, "notes_on_the_results": {"doubts": ["In r²SCAN and PBEsol and LAK and PBEsol+SOC this cell or the clean one lacks the second, refined self-consistent run, so their difference is less sure."]}}], "the_boundary": {"about": "In r²SCAN, for the clean boundary in the periodic bicrystal. A bond joins atoms within 3.28 Å. An atom is disturbed if its neighbours lie, as a root mean square, over a tenth of the shortest bond from their places in either grain.", "lattice_constants_A": [3.845, 3.845, 3.845], "energy_J_m2": 1.34, "excess_volume_A3_per_A2": 0.26, "repeat's_area_A2": 37.0, "the_boundary's_plane_is": "no mirror or glide plane", "disturbed_atoms_per_nm2": 27.1, "net_bonds_missing_per_nm2": 21.6, "shortest_distances_A": {"bicrystal": {"Ir–Ir": 2.5}, "bulk": {"Ir–Ir": 2.72}}}, "structure_at_2.71_guests_per_nm2": {"guest's_place_among_the_atoms_between_counted_from_0": 30, "repeat_in_the_plane_A": [[6.0794, 0.0, 0.0], [0.0, 6.0794, 0.0]], "lower_crystal": {"fills_the_heights_below_A": 2.057, "vectors_A": [[-1.2159, 2.4318, 0.0], [-2.4318, -1.2159, 0.0], [1.8238, -0.6079, 1.9225]], "atoms_A": [["Ir", 5.475, 4.257, 6.863]]}, "atoms_between_A": [["Ir", 1.828, 5.475, 3.017], ["Ir", 5.477, 4.257, 3.018], ["Ir", 3.044, 3.041, 3.015], ["Ir", 0.61, 1.825, 3.018], ["Ir", 4.26, 0.608, 3.018], ["Ir", 3.652, 4.866, 4.934], ["Ir", 1.219, 3.65, 4.934], ["Ir", 4.868, 2.432, 4.934], ["Ir", 2.435, 1.216, 4.934], ["Ir", 0.004, 0.002, 4.94], ["Ir", 5.467, 4.259, 6.862], ["Ir", 3.044, 3.041, 6.853], ["Ir", 0.621, 1.824, 6.862], ["Ir", 1.825, 5.465, 6.864], ["Ir", 4.262, 0.618, 6.864], ["Ir", 3.649, 4.873, 8.782], ["Ir", 2.439, 1.21, 8.782], ["Ir", 1.208, 3.645, 8.784], ["Ir", 4.88, 2.437, 8.784], ["Ir", 0.004, 0.001, 8.793], ["Ir", 3.044, 3.041, 10.68], ["Ir", 4.265, 0.599, 10.717], ["Ir", 1.822, 5.483, 10.717], ["Ir", 5.476, 4.271, 10.723], ["Ir", 0.612, 1.811, 10.723], ["Ir", 1.271, 3.664, 12.54], ["Ir", 4.817, 2.418, 12.541], ["Ir", 2.444, 1.23, 12.571], ["Ir", 3.643, 4.852, 12.572], ["Ir", 0.005, 0.0, 12.887], ["H", 0.006, 3.036, 13.749], ["Ir", 3.046, 3.037, 14.611], ["Ir", 1.817, 0.596, 14.926], ["Ir", 4.275, 5.477, 14.927], ["Ir", 0.628, 4.304, 14.958], ["Ir", 5.462, 1.77, 14.957], ["Ir", 4.856, 3.643, 16.775], ["Ir", 1.236, 2.429, 16.775], ["Ir", 3.643, 1.218, 16.782], ["Ir", 2.449, 4.854, 16.782], ["Ir", 0.006, -0.003, 16.818], ["Ir", 3.046, 3.036, 18.705], ["Ir", 0.61, 4.239, 18.714], ["Ir", 5.482, 1.832, 18.714], ["Ir", 4.254, 5.47, 18.716], ["Ir", 1.838, 0.601, 18.716], ["Ir", 4.868, 3.652, 20.636], ["Ir", 2.43, 4.857, 20.634], ["Ir", 3.662, 1.214, 20.634], ["Ir", 1.224, 2.418, 20.636], ["Ir", 0.007, 6.075, 20.645], ["Ir", 0.616, 4.25, 22.565], ["Ir", 5.478, 1.82, 22.565], ["Ir", 4.262, 5.466, 22.564], ["Ir", 3.047, 3.035, 22.558], ["Ir", 1.832, 0.604, 22.564], ["Ir", 2.441, 4.858, 24.481], ["Ir", 1.224, 2.429, 24.481], ["Ir", 0.008, -0.005, 24.483], ["Ir", 4.871, 3.641, 24.481], ["Ir", 3.653, 1.211, 24.481]], "upper_crystal": {"fills_the_heights_above_A": 25.441, "vectors_A": [[-2.4318, 1.2159, 0.0], [-1.2159, -2.4318, 0.0], [1.8238, 0.6079, 1.9225]], "atoms_A": [["Ir", 4.872, 3.642, 20.635]]}}, "run_times": ["r²SCAN relaxation between two leads, in our DFT code (100 atoms): 26 s on one H200.", "r²SCAN relaxation of a bicrystal and its third vector, in our DFT code, 2 runs (140 to 141 atoms): 241 to 249 s each on 32 vCPUs (Intel Xeon).", "r²SCAN relaxation between two leads, in our DFT code, 2 runs (101 to 201 atoms): 373 to 546 s each on 32 vCPUs (AMD EPYC, Intel Xeon).", "r²SCAN transmission in our DFT code, 3 runs (140 to 281 atoms): 170 to 558 s each on one H100.", "PBEsol transmission in our DFT code, 3 runs (140 to 281 atoms): 154 to 398 s each on one H100.", "LAK transmission in our DFT code, 3 runs (140 to 281 atoms): 201 to 639 s each on one H100.", "transmission in our DFT code, with no result as it ran out of memory: 224 s on one H100.", "PBEsol+SOC transmission in our DFT code, in which at least one calculation stopped for want of memory: 3 s on 32 vCPUs (Intel Xeon).", "PBEsol+SOC transmission in our DFT code, 3 runs (140 to 281 atoms): 737 to 8,635 s each on one H100.", "r²SCAN relaxation of a bicrystal and its third vector, in our DFT code, 2 runs (70 to 71 atoms): 140 to 306 s each on 16 vCPUs (Intel Xeon, Intel Xeon 6975P-C)."]}